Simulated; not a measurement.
{"formula": "Sn", "space_group": "Fd-3m", "property": "the elastic constants, and the bulk, shear and Young's moduli", "method": {"name": "small strains, starting from the crystal as relaxed in vdW-DF2", "program": "VASP 6.6.1", "run_in": "vdW-DF2", "as_run": ["VASP strained the relaxed crystal, in vdW-DF2."], "in_general": "The cell is strained slightly along each independent direction, its atoms are relaxed, and the elastic constants are read from the stresses, in the ground state's own method and magnetic order. The moduli are Hill's means for a dense polycrystal at 0 K. They say how a perfect crystal gives at first, and nothing of when it yields or breaks. Our DFT code, VASP or ABINIT gives the forces and stresses, and our own scripts fit the constants to them. Outside our DFT code they also relax the atoms, and they correct VASP's stress for its cutoff."}, "notes": ["VASP strained the relaxed crystal, in vdW-DF2."], "values": {"bulk_modulus_in_GPa": 27, "shear_modulus_in_GPa": 15, "Young's_modulus_in_GPa": 39}, "structure": {"origin_choice": 2, "cell": {"a": 6.873}, "sites": [["Sn", "8a", 0.125, 0.125, 0.125]], "relaxed_in": "vdW-DF2", "starting_structure": "a measured one from the Crystallography Open Database"}, "notes_on_the_results": {"notes": ["Elastic constants in GPa (atoms relaxed under strains of about 2%): C₁₁ = 41.2, C₁₂ = 19.5, C₄₄ = 19.3.", "A polycrystal, by Hill's mean: bulk modulus 26.7 GPa, shear modulus 15.3 GPa, Young's modulus 38.6 GPa, Poisson's ratio 0.26."]}, "run_times": {"this_calculation": ["The learned potential PET-OMat, finite-difference Hessian to precondition DFT's relaxation, 2 runs (2 atoms): 11 s each on 4 vCPUs (AMD EPYC).", "VASP, vdW-DF2 relaxation in a fixed cell for the elastic constants, 2 runs (2 atoms, 17×17×17 k-mesh, 3 steps): 5.2 to 6.8 min each on 16 vCPUs.", "Together these used 3.3 vCPU-hours."]}}